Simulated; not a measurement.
{"material": "amorphous Be₀.₉La₀.₁O₁.₀₅ on GaN", "family": "amorphous insulators on GaN and silicon carbide", "design": {"channel": "GaN", "host": "Be", "guest": "La", "share": 0.1, "nitrogen": 0}, "what": "one periodic stack of amorphous Be₀.₉La₀.₁O₁.₀₅ and GaN(0001), with two interfaces", "formula": "Be68Ga120La8H18N120O89", "method": "Quenched from the melt with the learned potential PET-MAD, and partly relaxed in r²SCAN with the channel's inner planes held. The barriers use this stack's line-up, HSE06 edges for the channel, and dielectric-dependent PBE0 edges for the vibrating glass. The channel is two mirrored halves, whose backs are capped with hydrogen and face each other across a gap.", "check_against_measurements": {"summary": "Barriers for holes were compared with 18 photoemission values from three groups, mostly of simple oxides on GaN. A change of insulator within one group's values was 0.63 eV off, against 1.03 eV for predicting no change, but among the metal oxides alone it was hardly better than predicting no change. Barriers for electrons failed the same check (1.6 eV off, no better than no change), and oxynitrides, the interface's own dipole and the other properties are unchecked.", "properties": {"barrier for holes": {"bar": "missed, with an error in a change of 0.63 eV, where 0.5 was allowed and predicting no change gives 1.03", "least_change_taken_as_resolved": "0.65 eV"}}, "failed": {"barrier for electrons": "an error in a change of 1.63 eV, against a bar of 0.50 and 1.60 for predicting no change"}}, "known_limit": "Against 12 measured cases on GaN and SiC, ten of this method's conduction edges were within about 0.8 eV, as often high as low. MgO's was about 3 eV too low, and that of an oxide of Al and Ti 1.5 eV too high. So a change in the barrier for electrons between insulators was no better than predicting none.", "caveats": ["By our own rule, a cell is partly crystallised if its cations' strongest Bragg peak is over half a perfect crystal's. Glassy ones have 0.15 to 0.4 of it, and some lie between.", "The hybrid's gaps of these glasses can miss those of real films by about 2 eV either way. Silica's is 9.9 eV against a measured 8.9 (Afanas'ev and Stesmans, 2000), and MgO's barriers on GaN are 2.3 eV for holes and 0.1 for electrons, against a measured 1.2 and 2.8 (Supardan and colleagues, 2019)."], "quench_ps": 14.7, "partly_crystallised": false, "strongest_bragg_peak_of_the_cations": 0.18, "barriers_ev": {"electrons": 2.303, "holes": 2.053}, "r2scan_gap_at_one_k_point_ev": 2.271, "largest_force_left_ev_angstrom": 0.069, "structure_from_learned_potential": {"lattice_angstrom": [[9.567, 5.524, 0.0], [-9.567, 5.524, 0.0], [0.0, 0.0, 45.562]], "sites_fractional": [["Ga", 0.0033, 0.5004, 0.6148], ["Ga", 0.1708, 0.8345, 0.6153], ["Ga", 0.9987, 0.0028, 0.6181], ["Ga", 0.1693, 0.3348, 0.6136], ["Ga", 0.3335, 0.6695, 0.6165], ["Ga", 0.3318, 0.1651, 0.6149], ["Ga", 0.5017, 0.5014, 0.6157], ["Ga", 0.6633, 0.8281, 0.6128], ["Ga", 0.5047, 0.9991, 0.6146], ["Ga", 0.6647, 0.3308, 0.618], ["Ga", 0.8305, 0.6684, 0.6183], ["Ga", 0.8437, 0.1765, 0.6149], ["N", 0.1679, 0.6683, 0.6008], ["N", 0.3375, 0.0012, 0.6018], ["N", 0.1638, 0.1643, 0.6013], ["N", 0.3357, 0.5044, 0.6018], ["N", 0.4976, 0.8311, 0.6002], ["N", 0.4999, 0.3328, 0.6022], ["N", 0.6688, 0.6648, 0.6004], ["N", 0.8323, 0.0008, 0.6022], ["N", 0.6711, 0.1683, 0.6024], ["N", 0.8331, 0.5011, 0.604], ["N", 0.0013, 0.8354, 0.604], ["N", 0.0057, 0.3385, 0.5995], ["Ga", 0.1672, 0.6667, 0.5586], ["Ga", 0.3338, 1.0, 0.5588], ["Ga", 0.1657, 0.1657, 0.5587], ["Ga", 0.3341, 0.5014, 0.5589], ["Ga", 0.499, 0.8325, 0.5581], ["Ga", 0.5004, 0.3335, 0.5592], ["Ga", 0.6672, 0.6659, 0.5584], ["Ga", 0.8339, 0.0005, 0.5591], ["Ga", 0.6676, 0.1673, 0.5592], ["Ga", 0.833, 0.5004, 0.56], ["Ga", 0.9997, 0.8335, 0.56], ["Ga", 0.0007, 0.3342, 0.5577], ["N", 0.0, 0.5, 0.5448], ["N", 0.1667, 0.8333, 0.5448], ["N", 0.0, 0.0, 0.5448], ["N", 0.1667, 0.3333, 0.5448], ["N", 0.3333, 0.6667, 0.5448], ["N", 0.3333, 0.1667, 0.5448], ["N", 0.5, 0.5, 0.5448], ["N", 0.6667, 0.8333, 0.5448], ["N", 0.5, 0.0, 0.5448], ["N", 0.6667, 0.3333, 0.5448], ["N", 0.8333, 0.6667, 0.5448], ["N", 0.8333, 0.1667, 0.5448], ["Ga", 0.0, 0.5, 0.5018], ["Ga", 0.1667, 0.8333, 0.5018], ["Ga", 0.0, 0.0, 0.5018], ["Ga", 0.1667, 0.3333, 0.5018], ["Ga", 0.3333, 0.6667, 0.5018], ["Ga", 0.3333, 0.1667, 0.5018], ["Ga", 0.5, 0.5, 0.5018], ["Ga", 0.6667, 0.8333, 0.5018], ["Ga", 0.5, 0.0, 0.5018], ["Ga", 0.6667, 0.3333, 0.5018], ["Ga", 0.8333, 0.6667, 0.5018], ["Ga", 0.8333, 0.1667, 0.5018], ["N", 0.1667, 0.6667, 0.4878], ["N", 0.3333, 1.0, 0.4878], ["N", 0.1667, 0.1667, 0.4878], ["N", 0.3333, 0.5, 0.4878], ["N", 0.5, 0.8333, 0.4878], ["N", 0.5, 0.3333, 0.4878], ["N", 0.6667, 0.6667, 0.4878], ["N", 0.8333, 1.0, 0.4878], ["N", 0.6667, 0.1667, 0.4878], ["N", 0.8333, 0.5, 0.4878], ["N", 0.0, 0.8333, 0.4878], ["N", 1.0, 0.3333, 0.4878], ["Ga", 0.1667, 0.6667, 0.4448], ["Ga", 0.3333, 1.0, 0.4448], ["Ga", 0.1667, 0.1667, 0.4448], ["Ga", 0.3333, 0.5, 0.4448], ["Ga", 0.5, 0.8333, 0.4448], ["Ga", 0.5, 0.3333, 0.4448], ["Ga", 0.6667, 0.6667, 0.4448], ["Ga", 0.8333, 1.0, 0.4448], ["Ga", 0.6667, 0.1667, 0.4448], ["Ga", 0.8333, 0.5, 0.4448], ["Ga", 0.0, 0.8333, 0.4448], ["Ga", 1.0, 0.3333, 0.4448], ["N", 0.0, 0.5, 0.4308], ["N", 0.1667, 0.8333, 0.4308], ["N", 0.0, 0.0, 0.4308], ["N", 0.1667, 0.3333, 0.4308], ["N", 0.3333, 0.6667, 0.4308], ["N", 0.3333, 0.1667, 0.4308], ["N", 0.5, 0.5, 0.4308], ["N", 0.6667, 0.8333, 0.4308], ["N", 0.5, 0.0, 0.4308], ["N", 0.6667, 0.3333, 0.4308], ["N", 0.8333, 0.6667, 0.4308], ["N", 0.8333, 0.1667, 0.4308], ["Ga", 0.0, 0.5, 0.3878], ["Ga", 0.1667, 0.8333, 0.3878], ["Ga", 0.0, 0.0, 0.3878], ["Ga", 0.1667, 0.3333, 0.3878], ["Ga", 0.3333, 0.6667, 0.3878], ["Ga", 0.3333, 0.1667, 0.3878], ["Ga", 0.5, 0.5, 0.3878], ["Ga", 0.6667, 0.8333, 0.3878], ["Ga", 0.5, 0.0, 0.3878], ["Ga", 0.6667, 0.3333, 0.3878], ["Ga", 0.8333, 0.6667, 0.3878], ["Ga", 0.8333, 0.1667, 0.3878], ["N", 0.1667, 0.6667, 0.3738], ["N", 0.3333, 1.0, 0.3738], ["N", 0.1667, 0.1667, 0.3738], ["N", 0.3333, 0.5, 0.3738], ["N", 0.5, 0.8333, 0.3738], ["N", 0.5, 0.3333, 0.3738], ["N", 0.6667, 0.6667, 0.3738], ["N", 0.8333, 1.0, 0.3738], ["N", 0.6667, 0.1667, 0.3738], ["N", 0.8333, 0.5, 0.3738], ["N", 0.0, 0.8333, 0.3738], ["N", 1.0, 0.3333, 0.3738], ["H", 0.3333, 1.0, 0.3514], ["H", 0.1667, 0.1667, 0.3514], ["H", 0.3333, 0.5, 0.3514], ["H", 0.5, 0.8333, 0.3514], ["H", 0.6667, 0.6667, 0.3514], ["H", 0.6667, 0.1667, 0.3514], ["H", 0.8333, 0.5, 0.3514], ["H", 0.0, 0.8333, 0.3514], ["H", 1.0, 0.3333, 0.3514], ["Ga", 0.0045, 0.4993, 0.9973], ["Ga", 0.1696, 0.8305, 1.0], ["Ga", 0.9966, 0.9972, 0.9982], ["Ga", 0.1604, 0.3277, 0.0006], ["Ga", 0.3289, 0.6569, 0.9989], ["Ga", 0.3329, 0.166, 0.001], ["Ga", 0.4985, 0.494, 0.0025], ["Ga", 0.6579, 0.8214, 0.9992], ["Ga", 0.5028, 0.9998, 0.0009], ["Ga", 0.6703, 0.3273, 0.0006], ["Ga", 0.8232, 0.6535, 0.9968], ["Ga", 0.8307, 0.1634, 0.0005], ["N", 0.1675, 0.6635, 0.0142], ["N", 0.3336, 0.9998, 0.0139], ["N", 0.1629, 0.1617, 0.0142], ["N", 0.3296, 0.4926, 0.0145], ["N", 0.4942, 0.8271, 0.0133], ["N", 0.5021, 0.3274, 0.0147], ["N", 0.6664, 0.6613, 0.0149], ["N", 0.828, 0.9915, 0.0125], ["N", 0.6673, 0.1629, 0.0159], ["N", 0.8379, 0.4984, 0.0128], ["N", 0.9948, 0.8269, 0.0106], ["N", 0.9963, 0.332, 0.0144], ["Ga", 0.1667, 0.6657, 0.0566], ["Ga", 0.3335, 1.0, 0.0569], ["Ga", 0.1659, 0.1661, 0.0569], ["Ga", 0.3326, 0.4994, 0.0571], ["Ga", 0.4991, 0.8321, 0.0565], ["Ga", 0.5006, 0.3323, 0.0573], ["Ga", 0.6677, 0.6666, 0.0571], ["Ga", 0.8326, 0.9987, 0.0562], ["Ga", 0.6672, 0.1666, 0.0577], ["Ga", 0.835, 0.5006, 0.056], ["Ga", 0.9986, 0.8321, 0.0555], ["Ga", 0.9993, 0.334, 0.0568], ["N", 0.0, 0.5, 0.0711], ["N", 0.1667, 0.8333, 0.0711], ["N", 0.0, 0.0, 0.0711], ["N", 0.1667, 0.3333, 0.0711], ["N", 0.3333, 0.6667, 0.0711], ["N", 0.3333, 0.1667, 0.0711], ["N", 0.5, 0.5, 0.0711], ["N", 0.6667, 0.8333, 0.0711], ["N", 0.5, 0.0, 0.0711], ["N", 0.6667, 0.3333, 0.0711], ["N", 0.8333, 0.6667, 0.0711], ["N", 0.8333, 0.1667, 0.0711], ["Ga", 0.0, 0.5, 0.114], ["Ga", 0.1667, 0.8333, 0.114], ["Ga", 0.0, 0.0, 0.114], ["Ga", 0.1667, 0.3333, 0.114], ["Ga", 0.3333, 0.6667, 0.114], ["Ga", 0.3333, 0.1667, 0.114], ["Ga", 0.5, 0.5, 0.114], ["Ga", 0.6667, 0.8333, 0.114], ["Ga", 0.5, 0.0, 0.114], ["Ga", 0.6667, 0.3333, 0.114], ["Ga", 0.8333, 0.6667, 0.114], ["Ga", 0.8333, 0.1667, 0.114], ["N", 0.1667, 0.6667, 0.1281], ["N", 0.3333, 1.0, 0.1281], ["N", 0.1667, 0.1667, 0.1281], ["N", 0.3333, 0.5, 0.1281], ["N", 0.5, 0.8333, 0.1281], ["N", 0.5, 0.3333, 0.1281], ["N", 0.6667, 0.6667, 0.1281], ["N", 0.8333, 1.0, 0.1281], ["N", 0.6667, 0.1667, 0.1281], ["N", 0.8333, 0.5, 0.1281], ["N", 0.0, 0.8333, 0.1281], ["N", 1.0, 0.3333, 0.1281], ["Ga", 0.1667, 0.6667, 0.171], ["Ga", 0.3333, 1.0, 0.171], ["Ga", 0.1667, 0.1667, 0.171], ["Ga", 0.3333, 0.5, 0.171], ["Ga", 0.5, 0.8333, 0.171], ["Ga", 0.5, 0.3333, 0.171], ["Ga", 0.6667, 0.6667, 0.171], ["Ga", 0.8333, 1.0, 0.171], ["Ga", 0.6667, 0.1667, 0.171], ["Ga", 0.8333, 0.5, 0.171], ["Ga", 0.0, 0.8333, 0.171], ["Ga", 1.0, 0.3333, 0.171], ["N", 0.0, 0.5, 0.1851], ["N", 0.1667, 0.8333, 0.1851], ["N", 0.0, 0.0, 0.1851], ["N", 0.1667, 0.3333, 0.1851], ["N", 0.3333, 0.6667, 0.1851], ["N", 0.3333, 0.1667, 0.1851], ["N", 0.5, 0.5, 0.1851], ["N", 0.6667, 0.8333, 0.1851], ["N", 0.5, 0.0, 0.1851], ["N", 0.6667, 0.3333, 0.1851], ["N", 0.8333, 0.6667, 0.1851], ["N", 0.8333, 0.1667, 0.1851], ["Ga", 0.0, 0.5, 0.228], ["Ga", 0.1667, 0.8333, 0.228], ["Ga", 0.0, 0.0, 0.228], ["Ga", 0.1667, 0.3333, 0.228], ["Ga", 0.3333, 0.6667, 0.228], ["Ga", 0.3333, 0.1667, 0.228], ["Ga", 0.5, 0.5, 0.228], ["Ga", 0.6667, 0.8333, 0.228], ["Ga", 0.5, 0.0, 0.228], ["Ga", 0.6667, 0.3333, 0.228], ["Ga", 0.8333, 0.6667, 0.228], ["Ga", 0.8333, 0.1667, 0.228], ["N", 0.1667, 0.6667, 0.2421], ["N", 0.3333, 1.0, 0.2421], ["N", 0.1667, 0.1667, 0.2421], ["N", 0.3333, 0.5, 0.2421], ["N", 0.5, 0.8333, 0.2421], ["N", 0.5, 0.3333, 0.2421], ["N", 0.6667, 0.6667, 0.2421], ["N", 0.8333, 1.0, 0.2421], ["N", 0.6667, 0.1667, 0.2421], ["N", 0.8333, 0.5, 0.2421], ["N", 0.0, 0.8333, 0.2421], ["N", 1.0, 0.3333, 0.2421], ["H", 0.3333, 1.0, 0.2644], ["H", 0.1667, 0.1667, 0.2644], ["H", 0.3333, 0.5, 0.2644], ["H", 0.5, 0.8333, 0.2644], ["H", 0.6667, 0.6667, 0.2644], ["H", 0.6667, 0.1667, 0.2644], ["H", 0.8333, 0.5, 0.2644], ["H", 0.0, 0.8333, 0.2644], ["H", 1.0, 0.3333, 0.2644], ["O", 0.6278, 0.8002, 0.6525], ["Be", 0.6825, 0.4815, 0.8771], ["Be", 0.3751, 0.3248, 0.848], ["O", 0.4046, 0.1393, 0.8899], ["O", 0.8405, 0.8297, 0.8244], ["Be", 0.9056, 0.4416, 0.869], ["Be", 0.5368, 0.816, 0.7741], ["O", 0.9696, 0.7543, 0.776], ["O", 0.3133, 0.6849, 0.6585], ["O", 0.7613, 0.6487, 0.8716], ["O", 0.3226, 0.6207, 0.9578], ["O", 0.8477, 0.0995, 0.8219], ["O", 0.1003, 0.607, 0.7937], ["Be", 0.9368, 0.0556, 0.7492], ["Be", 0.5379, 0.7234, 0.8935], ["Be", 0.1683, 0.4772, 0.9478], ["Be", 0.7886, 0.001, 0.7148], ["Be", 0.6167, 0.4069, 0.7794], ["Be", 0.07, 0.4244, 0.7767], ["Be", 0.8502, 0.7048, 0.8038], ["Be", 0.6493, 0.6743, 0.6659], ["O", 0.9794, 0.0079, 0.6593], ["O", 0.5798, 0.651, 0.8239], ["Be", 0.8005, 0.2102, 0.7494], ["O", 0.6159, 0.4025, 0.7065], ["O", 0.9131, 0.2108, 0.653], ["Be", 0.6707, 0.5562, 0.7111], ["Be", 0.99, 0.0117, 0.9193], ["O", 0.6602, 0.1458, 0.9118], ["Be", 0.7067, 0.7278, 0.8483], ["O", 0.5086, 0.9121, 0.7529], ["O", 0.7188, 0.6733, 0.7801], ["O", 0.1963, 0.8315, 0.9603], ["O", 0.0847, 0.1015, 0.8278], ["Be", 0.4921, 0.1987, 0.8202], ["La", 0.3904, 0.9586, 0.9242], ["Be", 0.2403, 0.2377, 0.6676], ["O", 0.1862, 0.3362, 0.6546], ["O", 0.8978, 0.3531, 0.8958], ["O", 0.9518, 0.9977, 0.7791], ["O", 0.8324, 0.1654, 0.96], ["Be", 0.5711, 0.0968, 0.757], ["O", 0.6029, 0.6354, 0.9134], ["Be", 0.3728, 0.9066, 0.7711], ["O", 0.2906, 0.609, 0.8304], ["Be", 0.7355, 0.0442, 0.7977], ["Be", 0.8118, 0.6292, 0.7583], ["Be", 0.7425, 0.2805, 0.7993], ["O", 0.8118, 0.0803, 0.7423], ["O", 0.1509, 0.0407, 0.9129], ["O", 0.6095, 0.7537, 0.9612], ["O", 0.3594, 0.84, 0.8028], ["Be", 0.2294, 0.7476, 0.7209], ["Be", 0.4894, 0.5053, 0.8935], ["O", 0.0588, 0.5367, 0.957], ["Be", 0.702, 0.7807, 0.8036], ["Be", 0.3342, 0.5937, 0.7531], ["Be", 0.7061, 0.4444, 0.9442], ["O", 0.0231, 0.0448, 0.9573], ["Be", 0.6891, 0.1651, 0.9487], ["O", 0.3619, 0.8761, 0.8652], ["O", 0.4982, 0.4745, 0.9625], ["O", 0.4281, 0.5856, 0.8751], ["O", 0.1248, 0.3254, 0.9606], ["Be", 0.3522, 0.8482, 0.668], ["O", 0.6311, 0.3264, 0.8076], ["Be", 0.1849, 0.1635, 0.7204], ["O", 0.0425, 0.4975, 0.6542], ["O", 0.1298, 0.7262, 0.9106], ["Be", 0.1044, 0.1995, 0.8532], ["Be", 0.2078, 0.0619, 0.825], ["O", 0.8868, 0.8752, 0.9036], ["Be", 0.0016, 0.4881, 0.7016], ["O", 0.6686, 0.8166, 0.8726], ["Be", 0.2566, 0.9976, 0.7561], ["Be", 0.7432, 0.7473, 0.8957], ["O", 0.5024, 0.9643, 0.6551], ["O", 0.8465, 0.4332, 0.7031], ["O", 0.6628, 0.2101, 0.7331], ["O", 0.0312, 0.5714, 0.8547], ["Be", 0.415, 0.918, 0.8324], ["Be", 0.4316, 0.5804, 0.8395], ["O", 0.2912, 0.277, 0.6998], ["O", 0.0755, 0.3938, 0.7009], ["La", 0.3533, 0.521, 0.6897], ["O", 0.6562, 0.3953, 0.9109], ["Be", 0.015, 0.3069, 0.8961], ["Be", 0.2433, 0.1049, 0.8844], ["O", 0.8173, 0.6674, 0.7245], ["O", 0.6442, 0.3047, 0.6575], ["O", 0.5131, 0.5284, 0.6553], ["Be", 0.6167, 0.9236, 0.6654], ["O", 0.9665, 0.1514, 0.9131], ["O", 0.2173, 0.8148, 0.7531], ["Be", 0.9777, 0.5428, 0.8204], ["O", 0.4916, 0.0774, 0.8355], ["Be", 0.4897, 0.3028, 0.8971], ["Be", 0.0691, 0.3345, 0.7338], ["Be", 0.9787, 0.1879, 0.9483], ["Be", 0.2171, 0.4522, 0.824], ["O", 0.6949, 0.1461, 0.7826], ["O", 0.3037, 0.1529, 0.6547], ["O", 0.5418, 0.0313, 0.9616], ["O", 0.4654, 0.6555, 0.7715], ["O", 0.2098, 0.9926, 0.8561], ["O", 0.7414, 0.0118, 0.6848], ["Be", 0.5469, 0.581, 0.786], ["O", 0.4177, 0.0669, 0.763], ["Be", 0.626, 0.6225, 0.9486], ["O", 0.186, 0.0058, 0.7878], ["Be", 0.1155, 0.6894, 0.944], ["Be", 0.2516, 0.6863, 0.8084], ["O", 0.5153, 0.4062, 0.8692], ["O", 0.3597, 0.2087, 0.8242], ["Be", 0.7355, 0.3045, 0.9019], ["O", 0.1693, 0.417, 0.9085], ["Be", 0.9307, 0.0125, 0.8138], ["O", 0.8663, 0.917, 0.7196], ["Be", 0.3963, 0.3403, 0.9478], ["La", 0.7697, 0.056, 0.8813], ["La", 0.0142, 0.7866, 0.8758], ["O", 0.206, 0.0371, 0.726], ["Be", 0.8817, 0.0707, 0.6667], ["Be", 0.2508, 0.3394, 0.9004], ["O", 0.4878, 0.4238, 0.7766], ["O", 0.8589, 0.5858, 0.8194], ["Be", 0.7254, 0.3992, 0.6828], ["O", 0.8059, 0.6862, 0.6586], ["O", 0.2335, 0.242, 0.873], ["Be", 0.7581, 0.4323, 0.8295], ["O", 0.363, 0.8879, 0.7022], ["O", 0.0899, 0.3532, 0.8058], ["La", 0.0075, 0.8342, 0.6895], ["La", 0.2484, 0.2678, 0.7836], ["Be", 0.7333, 0.3784, 0.73], ["O", 0.3897, 0.3636, 0.9145], ["O", 0.7476, 0.4632, 0.7596], ["Be", 0.4375, 0.8421, 0.7244], ["Be", 0.1498, 0.6516, 0.6665], ["La", 0.2416, 0.6359, 0.8822], ["O", 0.6943, 0.3164, 0.9606], ["O", 0.7516, 0.4025, 0.8627], ["O", 0.6596, 0.888, 0.794], ["La", 0.4506, 0.1614, 0.6955], ["O", 0.0107, 0.2629, 0.8602], ["O", 0.618, 0.6627, 0.7031], ["O", 0.8729, 0.3634, 0.8188], ["O", 0.9511, 0.3422, 0.7543], ["Be", 0.031, 0.9181, 0.7793], ["Be", 0.0919, 0.7212, 0.7741], ["Be", 0.175, 0.0881, 0.9453], ["O", 0.1029, 0.6557, 0.7006], ["Be", 0.0419, 0.3518, 0.6666], ["Be", 0.3768, 0.0323, 0.8621], ["O", 0.32, 0.1844, 0.9595], ["O", 0.331, 0.4173, 0.8295], ["O", 0.0822, 0.1901, 0.7376], ["O", 0.1855, 0.8151, 0.6558], ["Be", 0.4712, 0.7217, 0.9446], ["O", 0.47, 0.7887, 0.9142], ["Be", 0.9505, 0.2678, 0.8265], ["O", 0.7612, 0.5985, 0.9573], ["O", 0.339, 0.6815, 0.7258], ["O", 0.2062, 0.4499, 0.756], ["Be", 0.7548, 0.7646, 0.7211]]}, "structure_after_r2scan": {"lattice_angstrom": [[9.567, 5.524, 0.0], [-9.567, 5.524, 0.0], [0.0, 0.0, 45.562]], "sites_fractional": [["Ga", 0.0033, 0.5019, 0.6149], ["Ga", 0.1704, 0.8357, 0.6153], ["Ga", 0.9982, 0.0037, 0.6179], ["Ga", 0.1697, 0.3362, 0.6138], ["Ga", 0.333, 0.671, 0.6166], ["Ga", 0.3318, 0.1667, 0.6151], ["Ga", 0.5014, 0.5031, 0.6158], ["Ga", 0.6626, 0.83, 0.6128], ["Ga", 0.5042, 0.0009, 0.6148], ["Ga", 0.6644, 0.332, 0.6182], ["Ga", 0.8295, 0.6694, 0.6184], ["Ga", 0.8442, 0.1783, 0.615], ["N", 0.168, 0.6697, 0.6009], ["N", 0.3371, 0.0027, 0.6019], ["N", 0.164, 0.1657, 0.6014], ["N", 0.3356, 0.506, 0.6019], ["N", 0.4968, 0.8326, 0.6003], ["N", 0.5, 0.3345, 0.6024], ["N", 0.6685, 0.6667, 0.6005], ["N", 0.8323, 0.0024, 0.6022], ["N", 0.6713, 0.1697, 0.6025], ["N", 0.8329, 0.5022, 0.6041], ["N", 0.0007, 0.8363, 0.604], ["N", 0.0064, 0.3402, 0.5996], ["Ga", 0.1673, 0.6669, 0.5586], ["Ga", 0.3339, 0.0003, 0.5588], ["Ga", 0.1658, 0.166, 0.5588], ["Ga", 0.3341, 0.5017, 0.559], ["Ga", 0.4988, 0.8327, 0.5582], ["Ga", 0.5004, 0.3338, 0.5594], ["Ga", 0.6672, 0.6661, 0.5584], ["Ga", 0.8338, 0.0007, 0.5591], ["Ga", 0.6675, 0.1675, 0.5592], ["Ga", 0.8329, 0.5005, 0.56], ["Ga", 0.9995, 0.8336, 0.5599], ["Ga", 0.001, 0.3344, 0.5578], ["N", 0.0, 0.5, 0.5448], ["N", 0.1667, 0.8333, 0.5448], ["N", 0.0, 0.0, 0.5448], ["N", 0.1667, 0.3333, 0.5448], ["N", 0.3333, 0.6667, 0.5448], ["N", 0.3333, 0.1667, 0.5448], ["N", 0.5, 0.5, 0.5448], ["N", 0.6667, 0.8333, 0.5448], ["N", 0.5, 0.0, 0.5448], ["N", 0.6667, 0.3333, 0.5448], ["N", 0.8333, 0.6667, 0.5448], ["N", 0.8333, 0.1667, 0.5448], ["Ga", 0.0, 0.5, 0.5018], ["Ga", 0.1667, 0.8333, 0.5018], ["Ga", 0.0, 0.0, 0.5018], ["Ga", 0.1667, 0.3333, 0.5018], ["Ga", 0.3333, 0.6667, 0.5018], ["Ga", 0.3333, 0.1667, 0.5018], ["Ga", 0.5, 0.5, 0.5018], ["Ga", 0.6667, 0.8333, 0.5018], ["Ga", 0.5, 0.0, 0.5018], ["Ga", 0.6667, 0.3333, 0.5018], ["Ga", 0.8333, 0.6667, 0.5018], ["Ga", 0.8333, 0.1667, 0.5018], ["N", 0.1667, 0.6667, 0.4878], ["N", 0.3333, 1.0, 0.4878], ["N", 0.1667, 0.1667, 0.4878], ["N", 0.3333, 0.5, 0.4878], ["N", 0.5, 0.8333, 0.4878], ["N", 0.5, 0.3333, 0.4878], ["N", 0.6667, 0.6667, 0.4878], ["N", 0.8333, 1.0, 0.4878], ["N", 0.6667, 0.1667, 0.4878], ["N", 0.8333, 0.5, 0.4878], ["N", 0.0, 0.8333, 0.4878], ["N", 1.0, 0.3333, 0.4878], ["Ga", 0.1667, 0.6667, 0.4448], ["Ga", 0.3333, 1.0, 0.4448], ["Ga", 0.1667, 0.1667, 0.4448], ["Ga", 0.3333, 0.5, 0.4448], ["Ga", 0.5, 0.8333, 0.4448], ["Ga", 0.5, 0.3333, 0.4448], ["Ga", 0.6667, 0.6667, 0.4448], ["Ga", 0.8333, 1.0, 0.4448], ["Ga", 0.6667, 0.1667, 0.4448], ["Ga", 0.8333, 0.5, 0.4448], ["Ga", 0.0, 0.8333, 0.4448], ["Ga", 1.0, 0.3333, 0.4448], ["N", 0.0, 0.5, 0.4308], ["N", 0.1667, 0.8333, 0.4308], ["N", 0.0, 0.0, 0.4308], ["N", 0.1667, 0.3333, 0.4308], ["N", 0.3333, 0.6667, 0.4308], ["N", 0.3333, 0.1667, 0.4308], ["N", 0.5, 0.5, 0.4308], ["N", 0.6667, 0.8333, 0.4308], ["N", 0.5, 0.0, 0.4308], ["N", 0.6667, 0.3333, 0.4308], ["N", 0.8333, 0.6667, 0.4308], ["N", 0.8333, 0.1667, 0.4308], ["Ga", 0.0, 0.5, 0.3878], ["Ga", 0.1667, 0.8333, 0.3878], ["Ga", 0.0, 0.0, 0.3878], ["Ga", 0.1667, 0.3333, 0.3878], ["Ga", 0.3333, 0.6667, 0.3878], ["Ga", 0.3333, 0.1667, 0.3878], ["Ga", 0.5, 0.5, 0.3878], ["Ga", 0.6667, 0.8333, 0.3878], ["Ga", 0.5, 0.0, 0.3878], ["Ga", 0.6667, 0.3333, 0.3878], ["Ga", 0.8333, 0.6667, 0.3878], ["Ga", 0.8333, 0.1667, 0.3878], ["N", 0.1667, 0.6667, 0.3738], ["N", 0.3333, 1.0, 0.3738], ["N", 0.1667, 0.1667, 0.3738], ["N", 0.3333, 0.5, 0.3738], ["N", 0.5, 0.8333, 0.3738], ["N", 0.5, 0.3333, 0.3738], ["N", 0.6667, 0.6667, 0.3738], ["N", 0.8333, 1.0, 0.3738], ["N", 0.6667, 0.1667, 0.3738], ["N", 0.8333, 0.5, 0.3738], ["N", 0.0, 0.8333, 0.3738], ["N", 1.0, 0.3333, 0.3738], ["H", 0.3333, 1.0, 0.3514], ["H", 0.1667, 0.1667, 0.3514], ["H", 0.3333, 0.5, 0.3514], ["H", 0.5, 0.8333, 0.3514], ["H", 0.6667, 0.6667, 0.3514], ["H", 0.6667, 0.1667, 0.3514], ["H", 0.8333, 0.5, 0.3514], ["H", 0.0, 0.8333, 0.3514], ["H", 1.0, 0.3333, 0.3514], ["Ga", 0.0048, 0.5015, 0.9975], ["Ga", 0.17, 0.8322, 0.0004], ["Ga", 0.997, 0.9992, 0.9984], ["Ga", 0.1605, 0.3297, 0.0008], ["Ga", 0.3294, 0.6587, 0.9993], ["Ga", 0.333, 0.168, 0.0013], ["Ga", 0.4991, 0.4957, 0.0029], ["Ga", 0.6584, 0.8235, 0.9996], ["Ga", 0.5031, 0.0016, 0.0012], ["Ga", 0.6705, 0.3289, 0.0009], ["Ga", 0.8238, 0.6557, 0.9971], ["Ga", 0.831, 0.1653, 0.0009], ["N", 0.168, 0.665, 0.0144], ["N", 0.3342, 0.0018, 0.0141], ["N", 0.163, 0.1635, 0.0143], ["N", 0.3301, 0.4941, 0.0147], ["N", 0.4947, 0.8289, 0.0136], ["N", 0.5025, 0.329, 0.0149], ["N", 0.6668, 0.6631, 0.015], ["N", 0.8285, 0.9934, 0.0127], ["N", 0.6678, 0.1647, 0.0161], ["N", 0.8379, 0.5, 0.013], ["N", 0.9953, 0.8288, 0.0109], ["N", 0.9968, 0.334, 0.0146], ["Ga", 0.1667, 0.6658, 0.0568], ["Ga", 0.3337, 0.0004, 0.057], ["Ga", 0.1659, 0.1664, 0.057], ["Ga", 0.3325, 0.4995, 0.0572], ["Ga", 0.499, 0.8324, 0.0566], ["Ga", 0.5007, 0.3325, 0.0574], ["Ga", 0.6678, 0.6668, 0.0572], ["Ga", 0.8326, 0.9989, 0.0563], ["Ga", 0.6671, 0.1668, 0.0578], ["Ga", 0.8351, 0.5008, 0.0561], ["Ga", 0.9985, 0.8323, 0.0556], ["Ga", 0.9994, 0.3344, 0.0569], ["N", 0.0, 0.5, 0.0711], ["N", 0.1667, 0.8333, 0.0711], ["N", 0.0, 0.0, 0.0711], ["N", 0.1667, 0.3333, 0.0711], ["N", 0.3333, 0.6667, 0.0711], ["N", 0.3333, 0.1667, 0.0711], ["N", 0.5, 0.5, 0.0711], ["N", 0.6667, 0.8333, 0.0711], ["N", 0.5, 0.0, 0.0711], ["N", 0.6667, 0.3333, 0.0711], ["N", 0.8333, 0.6667, 0.0711], ["N", 0.8333, 0.1667, 0.0711], ["Ga", 0.0, 0.5, 0.114], ["Ga", 0.1667, 0.8333, 0.114], ["Ga", 0.0, 0.0, 0.114], ["Ga", 0.1667, 0.3333, 0.114], ["Ga", 0.3333, 0.6667, 0.114], ["Ga", 0.3333, 0.1667, 0.114], ["Ga", 0.5, 0.5, 0.114], ["Ga", 0.6667, 0.8333, 0.114], ["Ga", 0.5, 0.0, 0.114], ["Ga", 0.6667, 0.3333, 0.114], ["Ga", 0.8333, 0.6667, 0.114], ["Ga", 0.8333, 0.1667, 0.114], ["N", 0.1667, 0.6667, 0.1281], ["N", 0.3333, 1.0, 0.1281], ["N", 0.1667, 0.1667, 0.1281], ["N", 0.3333, 0.5, 0.1281], ["N", 0.5, 0.8333, 0.1281], ["N", 0.5, 0.3333, 0.1281], ["N", 0.6667, 0.6667, 0.1281], ["N", 0.8333, 1.0, 0.1281], ["N", 0.6667, 0.1667, 0.1281], ["N", 0.8333, 0.5, 0.1281], ["N", 0.0, 0.8333, 0.1281], ["N", 1.0, 0.3333, 0.1281], ["Ga", 0.1667, 0.6667, 0.171], ["Ga", 0.3333, 1.0, 0.171], ["Ga", 0.1667, 0.1667, 0.171], ["Ga", 0.3333, 0.5, 0.171], ["Ga", 0.5, 0.8333, 0.171], ["Ga", 0.5, 0.3333, 0.171], ["Ga", 0.6667, 0.6667, 0.171], ["Ga", 0.8333, 1.0, 0.171], ["Ga", 0.6667, 0.1667, 0.171], ["Ga", 0.8333, 0.5, 0.171], ["Ga", 0.0, 0.8333, 0.171], ["Ga", 1.0, 0.3333, 0.171], ["N", 0.0, 0.5, 0.1851], ["N", 0.1667, 0.8333, 0.1851], ["N", 0.0, 0.0, 0.1851], ["N", 0.1667, 0.3333, 0.1851], ["N", 0.3333, 0.6667, 0.1851], ["N", 0.3333, 0.1667, 0.1851], ["N", 0.5, 0.5, 0.1851], ["N", 0.6667, 0.8333, 0.1851], ["N", 0.5, 0.0, 0.1851], ["N", 0.6667, 0.3333, 0.1851], ["N", 0.8333, 0.6667, 0.1851], ["N", 0.8333, 0.1667, 0.1851], ["Ga", 0.0, 0.5, 0.228], ["Ga", 0.1667, 0.8333, 0.228], ["Ga", 0.0, 0.0, 0.228], ["Ga", 0.1667, 0.3333, 0.228], ["Ga", 0.3333, 0.6667, 0.228], ["Ga", 0.3333, 0.1667, 0.228], ["Ga", 0.5, 0.5, 0.228], ["Ga", 0.6667, 0.8333, 0.228], ["Ga", 0.5, 0.0, 0.228], ["Ga", 0.6667, 0.3333, 0.228], ["Ga", 0.8333, 0.6667, 0.228], ["Ga", 0.8333, 0.1667, 0.228], ["N", 0.1667, 0.6667, 0.2421], ["N", 0.3333, 1.0, 0.2421], ["N", 0.1667, 0.1667, 0.2421], ["N", 0.3333, 0.5, 0.2421], ["N", 0.5, 0.8333, 0.2421], ["N", 0.5, 0.3333, 0.2421], ["N", 0.6667, 0.6667, 0.2421], ["N", 0.8333, 1.0, 0.2421], ["N", 0.6667, 0.1667, 0.2421], ["N", 0.8333, 0.5, 0.2421], ["N", 0.0, 0.8333, 0.2421], ["N", 1.0, 0.3333, 0.2421], ["H", 0.3333, 1.0, 0.2644], ["H", 0.1667, 0.1667, 0.2644], ["H", 0.3333, 0.5, 0.2644], ["H", 0.5, 0.8333, 0.2644], ["H", 0.6667, 0.6667, 0.2644], ["H", 0.6667, 0.1667, 0.2644], ["H", 0.8333, 0.5, 0.2644], ["H", 0.0, 0.8333, 0.2644], ["H", 1.0, 0.3333, 0.2644], ["O", 0.6303, 0.8065, 0.6526], ["Be", 0.6818, 0.4884, 0.8773], ["Be", 0.3747, 0.3325, 0.8486], ["O", 0.4041, 0.1466, 0.8909], ["O", 0.8401, 0.8364, 0.8251], ["Be", 0.9038, 0.4508, 0.8696], ["Be", 0.5374, 0.8245, 0.7749], ["O", 0.9687, 0.7634, 0.7761], ["O", 0.3143, 0.6891, 0.6589], ["O", 0.7612, 0.6559, 0.8726], ["O", 0.3224, 0.623, 0.9583], ["O", 0.8494, 0.1094, 0.8224], ["O", 0.1025, 0.626, 0.7958], ["Be", 0.9359, 0.0611, 0.7493], ["Be", 0.5347, 0.7279, 0.8941], ["Be", 0.1683, 0.481, 0.9475], ["Be", 0.7884, 0.0076, 0.715], ["Be", 0.6178, 0.4156, 0.7797], ["Be", 0.0708, 0.4221, 0.7759], ["Be", 0.8497, 0.7128, 0.8042], ["Be", 0.6497, 0.6796, 0.6657], ["O", 0.9785, 0.0083, 0.6592], ["O", 0.5802, 0.6578, 0.8249], ["Be", 0.8006, 0.2168, 0.7493], ["O", 0.6182, 0.4104, 0.7064], ["O", 0.916, 0.2133, 0.6531], ["Be", 0.6747, 0.5649, 0.7104], ["Be", 0.9883, 0.018, 0.9204], ["O", 0.6617, 0.1507, 0.9123], ["Be", 0.7072, 0.7339, 0.8489], ["O", 0.5085, 0.92, 0.7536], ["O", 0.7178, 0.6819, 0.7804], ["O", 0.1968, 0.8354, 0.9609], ["O", 0.0851, 0.1103, 0.8288], ["Be", 0.4933, 0.2086, 0.8208], ["La", 0.3892, 0.963, 0.9247], ["Be", 0.2448, 0.2437, 0.6679], ["O", 0.1891, 0.3398, 0.6548], ["O", 0.8973, 0.363, 0.8965], ["O", 0.9521, 0.0067, 0.7797], ["O", 0.8321, 0.1705, 0.9604], ["Be", 0.5714, 0.1056, 0.7578], ["O", 0.6008, 0.6403, 0.914], ["Be", 0.3735, 0.9151, 0.772], ["O", 0.2924, 0.6179, 0.8305], ["Be", 0.7361, 0.0527, 0.7984], ["Be", 0.8121, 0.6378, 0.7585], ["Be", 0.7439, 0.2889, 0.7997], ["O", 0.8106, 0.0863, 0.7425], ["O", 0.1487, 0.045, 0.9132], ["O", 0.6088, 0.7571, 0.9616], ["O", 0.3623, 0.8522, 0.8039], ["Be", 0.2297, 0.753, 0.7213], ["Be", 0.4876, 0.5109, 0.8942], ["O", 0.0584, 0.5406, 0.9572], ["Be", 0.7015, 0.7884, 0.8044], ["Be", 0.3343, 0.6011, 0.7536], ["Be", 0.7059, 0.4492, 0.9447], ["O", 0.0229, 0.0476, 0.9576], ["Be", 0.6887, 0.169, 0.9491], ["O", 0.367, 0.8869, 0.8663], ["O", 0.5009, 0.4778, 0.963], ["O", 0.4261, 0.5904, 0.8757], ["O", 0.1247, 0.3295, 0.9609], ["Be", 0.3526, 0.8524, 0.6683], ["O", 0.6316, 0.3344, 0.8077], ["Be", 0.1832, 0.1672, 0.7207], ["O", 0.0443, 0.5009, 0.6543], ["O", 0.1309, 0.733, 0.9112], ["Be", 0.1067, 0.2116, 0.8537], ["Be", 0.2078, 0.069, 0.8259], ["O", 0.8818, 0.8825, 0.9051], ["Be", 0.0023, 0.4921, 0.7016], ["O", 0.6663, 0.8212, 0.8734], ["Be", 0.2558, 0.0041, 0.7566], ["Be", 0.7405, 0.7532, 0.8965], ["O", 0.502, 0.968, 0.6553], ["O", 0.8475, 0.4384, 0.7033], ["O", 0.6626, 0.2178, 0.7335], ["O", 0.029, 0.5816, 0.8555], ["Be", 0.4191, 0.9297, 0.8334], ["Be", 0.4319, 0.5877, 0.8399], ["O", 0.2922, 0.281, 0.7004], ["O", 0.0764, 0.3978, 0.7008], ["La", 0.3546, 0.5257, 0.6902], ["O", 0.6558, 0.4, 0.9114], ["Be", 0.0147, 0.3171, 0.8963], ["Be", 0.243, 0.1127, 0.885], ["O", 0.8193, 0.6757, 0.7246], ["O", 0.6455, 0.3067, 0.6579], ["O", 0.5129, 0.5339, 0.6554], ["Be", 0.6174, 0.9288, 0.6654], ["O", 0.9677, 0.1602, 0.9135], ["O", 0.2184, 0.8229, 0.7536], ["Be", 0.979, 0.5555, 0.8209], ["O", 0.4931, 0.0887, 0.8365], ["Be", 0.4896, 0.3092, 0.8976], ["Be", 0.0686, 0.3378, 0.7331], ["Be", 0.9782, 0.1974, 0.9483], ["Be", 0.2178, 0.4613, 0.8238], ["O", 0.6956, 0.1542, 0.7831], ["O", 0.3064, 0.1571, 0.6552], ["O", 0.542, 0.0349, 0.9619], ["O", 0.4644, 0.6634, 0.7725], ["O", 0.2105, 0.9999, 0.8568], ["O", 0.742, 0.0178, 0.6849], ["Be", 0.5473, 0.5888, 0.7859], ["O", 0.4177, 0.0754, 0.7637], ["Be", 0.6265, 0.627, 0.9491], ["O", 0.185, 0.0111, 0.7889], ["Be", 0.1158, 0.6934, 0.9445], ["Be", 0.253, 0.699, 0.8094], ["O", 0.5145, 0.4132, 0.87], ["O", 0.3597, 0.2163, 0.825], ["Be", 0.7352, 0.3095, 0.903], ["O", 0.1688, 0.4258, 0.9094], ["Be", 0.9325, 0.0236, 0.8143], ["O", 0.8675, 0.9249, 0.7202], ["Be", 0.396, 0.3453, 0.9482], ["La", 0.7708, 0.0606, 0.8817], ["La", 0.0133, 0.7972, 0.8779], ["O", 0.2037, 0.0414, 0.7268], ["Be", 0.8829, 0.0729, 0.6667], ["Be", 0.2494, 0.3468, 0.9011], ["O", 0.4881, 0.4314, 0.777], ["O", 0.856, 0.5925, 0.8192], ["Be", 0.7266, 0.4038, 0.6828], ["O", 0.8046, 0.688, 0.6588], ["O", 0.2336, 0.2499, 0.8738], ["Be", 0.7584, 0.4405, 0.8296], ["O", 0.3633, 0.8941, 0.7026], ["O", 0.0906, 0.3617, 0.8057], ["La", 0.0081, 0.838, 0.6893], ["La", 0.2481, 0.2734, 0.7841], ["Be", 0.7337, 0.3868, 0.7301], ["O", 0.3877, 0.3701, 0.9153], ["O", 0.7473, 0.4717, 0.7596], ["Be", 0.4381, 0.8493, 0.7251], ["Be", 0.1509, 0.6549, 0.6667], ["La", 0.2402, 0.6417, 0.882], ["O", 0.6935, 0.32, 0.9608], ["O", 0.7501, 0.4101, 0.8627], ["O", 0.6587, 0.8961, 0.7953], ["La", 0.4529, 0.1665, 0.696], ["O", 0.0156, 0.2779, 0.8605], ["O", 0.6202, 0.6704, 0.703], ["O", 0.8738, 0.3723, 0.8192], ["O", 0.9517, 0.3475, 0.7539], ["Be", 0.0305, 0.9265, 0.7798], ["Be", 0.093, 0.7331, 0.775], ["Be", 0.1743, 0.0923, 0.9456], ["O", 0.1042, 0.6591, 0.701], ["Be", 0.0437, 0.3551, 0.6666], ["Be", 0.378, 0.041, 0.863], ["O", 0.3192, 0.189, 0.9599], ["O", 0.3298, 0.4242, 0.8299], ["O", 0.0812, 0.1957, 0.7376], ["O", 0.1848, 0.8175, 0.6559], ["Be", 0.4703, 0.7249, 0.9452], ["O", 0.4664, 0.7913, 0.9149], ["Be", 0.9511, 0.2784, 0.8268], ["O", 0.7631, 0.604, 0.9574], ["O", 0.3402, 0.6887, 0.7264], ["O", 0.2077, 0.4558, 0.756], ["Be", 0.7566, 0.7726, 0.721]]}, "definitions": "The barrier for holes is the channel's valence edge less the insulator's, and that for electrons is the insulator's conduction edge less the channel's. By our own rule, the glass's valence edge passes over one filled level for every 20 anions, which in oxides usually puts it 0.2 to 0.7 eV under the highest, and with nitrogen can put it further. Its conduction edge passes over up to as many empty levels that are spread over fewer than ten atoms.", "run_times": ["r²SCAN and HSE06 on the channel's crystal (4 atoms): 11 s on 16 vCPUs (Intel Xeon).", "melt, quench and vibrations of the glass with PET-MAD, 6 runs (133 atoms): 3,466 to 3,728 s each on 4 vCPUs (AMD EPYC).", "r²SCAN relaxation of the glass in the DFT code, 6 runs (133 atoms): 137 to 280 s each on 16 vCPUs (Intel Xeon).", "levels of the glass in the DFT code, once with HSE06 and twice with dielectric-dependent PBE0, 6 runs (133 atoms): 236 to 399 s each on 16 vCPUs (Intel Xeon).", "melt and quench of the insulator on the channel with PET-MAD, 10 runs (333 atoms): 1,133 to 2,288 s each on 16 vCPUs (AMD EPYC, Intel Xeon).", "r²SCAN relaxation of the stack in the DFT code, 10 runs (423 atoms): 355 to 761 s each on 16 vCPUs (Intel Xeon)."]}